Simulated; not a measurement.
{"formula": "KIrCl6", "space_group": "F-43m", "property": "Bader charges", "method": {"name": "r²SCAN+rVV10, with Bader's analysis of the density", "program": "our DFT code", "known_error": "In our tests on over 100 crystals, our DFT code's and VASP's mean charges of an element differed by 0.01 e in the median, and by about 0.3 e at most, in perchlorates, where our DFT code's match a calculation with all the electrons."}, "notes": ["A Bader charge is not an oxidation state: in a salt it's usually smaller, and in an alloy it also counts how the atoms share the space.", "Our own script averages the atoms' charges, and gives any maximum of the density on a bond between two like atoms of a non-metal or metalloid to those atoms.", "Electrons between the atoms, as in an electride, count as an atom's unless the density has a maximum there.", "The values leave out spin–orbit coupling.", "The remaining notes are on the crystal's structure and ground state.", "Without a U, r²SCAN+rVV10 can turn an insulating oxide or halide with moments into a metal.", "The magnetic orders were compared without spin–orbit coupling, which is strong on Ir, and can change which is lowest.", "r²SCAN+rVV10 can give a metal moments that are too large, or that the real one lacks, and can choose the wrong order."], "caution": "The crystal's structure or ground state is in some doubt; see the notes after the results.", "structure": {"cell": {"a": 9.533}, "sites": [["K", "4a", 0, 0, 0], ["Ir", "4c", 0.25, 0.25, 0.25], ["Cl", "24g", 0.0087, 0.25, 0.25]], "relaxed_in": "r²SCAN+rVV10", "starting_structure": "a calculated one, made by putting other elements into a structure from the Materials Project or the Crystallography Open Database and relaxing it with the learned potential PET-OMat"}, "values": {"mean_charges_e": {"K": 0.88, "Ir": 1.38, "Cl": -0.38}, "mean_basin_volumes_Å3": {"K": 20.6, "Ir": 13.4, "Cl": 28.6}}, "ground_state": {"method": "r²SCAN+rVV10", "program": "our DFT code", "energy_above_hull_meV_per_atom": 44, "magnetic_order": "ferromagnetic"}, "notes_on_the_results": {"notes": ["The basins leave out 5% of the cell, where the density is under 0.001 electrons per bohr³.", "The remaining notes are on the crystal's structure and ground state.", "Another structure of this formula, one from Alexandria in space group C2/c, lies 21 meV per atom below the crystal.", "Spin–orbit coupling takes the ground state's density of states at the Fermi level from 0.63 to 0.36 per eV per atom. So large a change may come from a sharp peak, and is then unreliable.", "By the formula's charges, its Ir has four 5d electrons, and in an octahedron spin–orbit coupling usually leaves such an ion with no moment (J = 0). So the real crystal may well have no moments on Ir, and no order of them. In our tests K₂OsBr₆ and Ba₂YIrO₆ kept their moments even with the coupling, though both are really non-magnetic (Warzanowski et al., doi:10.1103/PhysRevB.108.125120, 2023; and Hammerath et al., arXiv:1707.06027, 2017)."]}, "run_times": {"this_property": ["Our DFT code, r²SCAN+rVV10 single point with Bader charges (8 atoms, 432 k-points, spin-polarised): 50 s on 4 vCPUs (Intel Xeon)."]}}